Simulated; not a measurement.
{"material": "amorphous SiO₂/largely crystalline HfO₂ with an oxide layer of 75% Y and 25% Nb", "family": "dipole layers between amorphous silica and largely crystalline hafnia", "design": {"dopant": "Nb", "codopant": "Y", "share": 75}, "added_cations_1e14_per_cm2": {"Nb": 1.81, "Y": 5.44}, "method": "Learned potentials made this structure. NEP89 quenched the two films, and PET-MAD relaxed them, and then, with every mass set to 25 u, melted the middle of the stack at 5000 K, held it at 3200 K for 4.5 ps, cooled it to 1400 K in 9 ps and then to 100 K, and relaxed it. r²SCAN at 500 eV (PAW, Γ point, dipole correction) then relaxed it for up to 12 steps, towards 0.12 eV/Å. Atoms tagged 0 stayed where the potentials put them, and those tagged 2 moved as one body. The undoped stacks' and crystalline oxides' values were calculated beforehand in the DFT code, with the same PAW files. A threshold shift is the vacuum step of a blank, which is the same stack with a layer of HfO₂, less this stack's.", "check_against_measurements": "This method missed its check: for six elements, differences between mean shifts were 0.32 V off, where 0.25 was allowed and predicting no change gives 0.44. That supports a large change's direction, and not its size. The other quantities are unchecked. No measured shift was compared for Nb. Measured with Y alone, in other stacks: −0.14 V for 0.1 nm of its oxide, and −0.22 V for 0.7 nm (Zheng et al., IEEE Transactions on Electron Devices, 2022).", "limits": "There is no silicon channel, gate metal or fixed charge, and the layer was put at the interface by hand. The potentials have no explicit long-range electrostatics. PET-MAD's energies favour large dipoles more than r²SCAN's do, so it probably exaggerates differences between layers. The slab's free faces can set its gap. The melt's height is fixed by an assumed volume for each oxide, which the added thickness mostly repeats.", "note": "This is one small glass. Its step scatters from glass to glass by 0.6 to 1.2 V, depending on the layer, so only the mean of many is a prediction. A state's shares are as the DFT code divides it among the atoms, and another division would give other shares.", "zero_of_the_shifts": "The blank only adds HfO₂ to HfO₂, which should shift nothing, yet its vacuum step lies 0.26 ± 0.05 V from that of the stack with no layer, for an unknown cause. So the zero of these shifts is unsure by about that much, and those from the blank were mostly more negative than the measured ones.", "threshold_shift_of_all_cells_V": {"mean": -0.374, "standard_error": 0.071, "cells": 128, "mean_from_the_stack_with_no_layer": -0.109}, "r2SCAN": {"vacuum_step_hafnia_less_silica_eV": -1.838, "slab_gap_eV": 3.581, "highest_filled_state_shares": {"O": 0.95, "Si": 0.03, "Hf": 0.0, "Y": 0.02, "Nb": 0.0}, "lowest_empty_state_shares": {"O": 0.35, "Si": 0.0, "Hf": 0.05, "Y": 0.02, "Nb": 0.58}, "threshold_shift_V": 0.212, "largest_force_left_eV_per_angstrom": 0.116, "dopants": {"Nb": {"effective_coordination_number": 5.03, "oxygen_bond_angstrom": 1.942, "share_of_its_oxygens_on_Si": 0.11, "share_of_its_oxygens_on_Hf": 0.67}, "Y": {"effective_coordination_number": 5.48, "oxygen_bond_angstrom": 2.271, "share_of_its_oxygens_on_Si": 0.4, "share_of_its_oxygens_on_Hf": 0.56}}, "Si_O_Si_bridges": 43, "oxygens_on_one_Si": 10, "O_O_bonds": 0}, "structure_from_the_learned_potentials": {"cell_angstrom": [10.5, 10.5, 29.0], "elements": "O Si O O O O O O O O O O O Si Si Si O O Si Si O O O O Si Si O Si Si O Si O Si O O O O Si O Si Si O O O Si O O O O O Si O O O O O O O Si O Si O Si O O Si Si Si Si O O O O Hf O O O Hf O O O Hf O O Hf O O Hf Hf O O Hf O O O O Hf O O O O Hf Hf O Hf O Hf Hf O Hf O O O Hf O O Hf O O Hf O O O Hf Hf O Hf O O O O Hf Hf O O Hf O O O O O Hf O O O Y Y O Y O Y Nb O O O O O Y Nb O Y O O O O O", "tags": "1001100011101111001100100000111001101100011111010110100111100001110011001211212221112211222111111221212222212112122211212211211122122112211122211111111111111111111111", "positions_angstrom": [[2.975, 0.093, 14.664], [8.002, 7.991, 5.906], [7.133, 3.147, 7.277], [7.902, 6.565, 9.345], [1.111, 6.005, 10.357], [8.863, 3.274, 5.37], [6.727, 7.056, 5.52], [1.797, 2.548, 8.356], [8.835, 8.686, 15.046], [4.058, 10.064, 16.925], [2.964, 8.737, 12.917], [3.029, 1.208, 6.442], [8.386, 0.017, 11.76], [3.102, 2.659, 11.811], [0.714, 4.571, 11.053], [2.268, 7.6, 13.877], [7.755, 9.486, 5.245], [6.931, 1.698, 5.02], [4.137, 6.139, 12.274], [4.487, 8.963, 12.389], [6.109, 5.636, 7.652], [7.339, 0.576, 7.381], [10.309, 3.679, 9.947], [2.779, 5.827, 8.258], [5.842, 5.8, 6.065], [6.678, 1.872, 8.148], [9.803, 2.257, 7.825], [6.895, 0.259, 5.822], [4.267, 8.771, 9.349], [6.666, 10.486, 16.056], [9.552, 7.625, 13.997], [10.271, 7.116, 8.038], [10.006, 3.238, 6.507], [2.457, 1.166, 11.543], [5.044, 4.845, 12.74], [5.298, 10.439, 5.824], [6.026, 5.037, 10.245], [5.772, 3.964, 11.457], [10.113, 4.796, 6.953], [2.876, 5.554, 6.658], [8.895, 7.682, 8.696], [7.194, 1.999, 9.629], [7.09, 3.369, 12.101], [4.556, 9.482, 10.827], [9.391, 9.272, 11.4], [0.025, 1.804, 12.522], [8.03, 8.326, 7.491], [3.666, 5.98, 10.748], [1.516, 6.285, 6.073], [2.788, 8.074, 9.505], [0.862, 0.834, 11.553], [4.183, 9.732, 7.99], [3.16, 2.951, 13.4], [0.881, 2.665, 5.858], [4.234, 6.1, 5.935], [9.258, 8.717, 9.889], [5.101, 7.438, 12.426], [0.43, 9.774, 11.684], [2.526, 6.481, 9.706], [3.01, 3.944, 6.465], [10.464, 6.344, 6.614], [6.355, 4.455, 5.25], [4.367, 0.51, 7.028], [2.098, 3.713, 11.108], [0.217, 1.165, 10.036], [6.322, 6.215, 9.147], [2.219, 2.569, 6.776], [7.271, 3.165, 5.664], [0.351, 2.425, 9.037], [5.41, 7.591, 9.217], [9.401, 7.14, 5.608], [5.075, 1.674, 7.93], [1.07, 9.749, 16.719], [9.167, 10.195, 23.552], [2.51, 7.293, 18.195], [2.79, 7.409, 15.382], [5.667, 8.732, 22.158], [3.791, 8.914, 18.532], [2.167, 0.955, 21.972], [2.168, 3.48, 22.16], [7.418, 0.989, 23.927], [0.45, 8.501, 18.197], [8.843, 7.418, 18.152], [0.454, 7.127, 20.071], [7.416, 7.613, 22.448], [3.916, 6.239, 23.919], [7.095, 10.439, 19.405], [5.234, 4.162, 17.75], [2.168, 10.197, 23.553], [3.918, 9.047, 23.979], [9.165, 0.949, 21.968], [5.69, 1.328, 19.831], [3.855, 2.287, 20.345], [3.843, 4.728, 16.287], [1.998, 1.676, 17.962], [7.451, 7.27, 20.398], [4.527, 3.469, 14.759], [3.918, 0.989, 23.923], [2.168, 8.73, 22.161], [0.671, 7.755, 13.835], [5.668, 6.206, 21.966], [2.413, 6.012, 19.785], [3.917, 2.364, 22.452], [9.167, 3.475, 22.163], [5.668, 4.948, 23.548], [7.414, 3.799, 23.978], [3.916, 7.616, 22.45], [8.948, 1.017, 19.706], [7.416, 9.047, 23.975], [2.071, 5.917, 16.562], [0.37, 1.879, 20.159], [0.419, 3.796, 23.978], [7.446, 2.272, 20.402], [5.668, 10.198, 23.552], [9.169, 8.726, 22.16], [0.415, 6.237, 23.928], [9.126, 6.257, 19.771], [6.637, 5.366, 18.444], [9.171, 6.199, 21.967], [2.299, 1.005, 19.838], [2.162, 6.204, 21.969], [3.918, 3.798, 23.978], [9.101, 6.15, 14.415], [7.56, 2.242, 16.203], [0.417, 7.61, 22.453], [8.8, 1.766, 17.852], [5.69, 6.566, 19.757], [5.762, 1.837, 14.48], [0.418, 9.046, 23.979], [7.417, 6.24, 23.919], [0.719, 1.899, 15.622], [2.167, 4.948, 23.551], [7.416, 2.362, 22.453], [9.472, 4.742, 18.656], [1.722, 4.8, 18.417], [0.418, 2.361, 22.452], [5.667, 3.481, 22.157], [5.852, 2.319, 18.079], [4.224, 5.106, 19.372], [5.627, 8.031, 18.341], [5.67, 0.955, 21.971], [9.168, 4.947, 23.552], [0.415, 0.987, 23.923], [3.82, 2.007, 15.98], [4.208, 10.404, 19.742], [7.726, 10.201, 13.926], [8.575, 2.202, 11.184], [3.89, 7.511, 20.326], [7.531, 9.18, 17.766], [0.795, 4.598, 15.839], [0.229, 3.182, 17.651], [4.775, 0.372, 15.258], [0.39, 7.029, 16.809], [9.547, 9.793, 18.825], [10.377, 4.58, 12.386], [5.354, 9.83, 13.508], [8.476, 1.625, 14.55], [10.192, 3.362, 14.209], [1.995, 0.753, 16.201], [1.879, 9.601, 19.26], [9.096, 5.812, 16.519], [8.959, 8.174, 12.538], [2.798, 6.181, 13.181], [8.942, 3.668, 16.093], [4.587, 2.863, 11.155], [6.245, 3.866, 15.972]]}, "structure_after_r2SCAN": {"cell_angstrom": [10.5, 10.5, 29.0], "elements": "O Si O O O O O O O O O O O Si Si Si O O Si Si O O O O Si Si O Si Si O Si O Si O O O O Si O Si Si O O O Si O O O O O Si O O O O O O O Si O Si O Si O O Si Si Si Si O O O O Hf O O O Hf O O O Hf O O Hf O O Hf Hf O O Hf O O O O Hf O O O O Hf Hf O Hf O Hf Hf O Hf O O O Hf O O Hf O O Hf O O O Hf Hf O Hf O O O O Hf Hf O O Hf O O O O O Hf O O O Y Y O Y O Y Nb O O O O O Y Nb O Y O O O O O", "tags": "1001100011101111001100100000111001101100011111010110100111100001110011001211212221112211222111111221212222212112122211212211211122122112211122211111111111111111111111", "positions_angstrom": [[2.956, 0.323, 14.42], [8.002, 7.991, 5.906], [7.133, 3.147, 7.277], [7.905, 6.575, 9.353], [1.078, 6.096, 10.309], [8.863, 3.274, 5.37], [6.727, 7.056, 5.52], [1.797, 2.548, 8.356], [8.778, 8.84, 15.041], [3.975, 10.273, 16.695], [2.927, 8.87, 12.784], [3.029, 1.208, 6.442], [8.377, 0.178, 11.624], [3.038, 2.766, 11.749], [0.655, 4.65, 10.949], [2.213, 7.768, 13.761], [7.755, 9.486, 5.245], [6.931, 1.698, 5.02], [4.08, 6.239, 12.238], [4.469, 9.061, 12.308], [6.109, 5.636, 7.652], [7.339, 0.576, 7.381], [10.276, 3.76, 9.838], [2.779, 5.827, 8.258], [5.842, 5.8, 6.065], [6.678, 1.872, 8.148], [9.803, 2.257, 7.825], [6.895, 0.259, 5.822], [4.272, 8.786, 9.324], [6.622, 10.686, 15.869], [9.503, 7.809, 13.956], [10.271, 7.116, 8.038], [10.006, 3.238, 6.507], [2.444, 1.253, 11.501], [4.996, 4.946, 12.708], [5.298, 10.439, 5.824], [5.997, 5.09, 10.224], [5.738, 4.039, 11.431], [10.113, 4.796, 6.953], [2.876, 5.554, 6.658], [8.895, 7.682, 8.696], [7.156, 2.046, 9.635], [7.057, 3.483, 12.098], [4.579, 9.552, 10.754], [9.362, 9.411, 11.331], [0.023, 1.909, 12.476], [8.03, 8.326, 7.491], [3.642, 6.015, 10.718], [1.516, 6.285, 6.073], [2.786, 8.111, 9.487], [0.849, 0.92, 11.53], [4.183, 9.732, 7.99], [3.042, 3.134, 13.319], [0.881, 2.665, 5.858], [4.234, 6.1, 5.935], [9.252, 8.748, 9.867], [5.054, 7.526, 12.397], [0.405, 9.863, 11.656], [2.511, 6.525, 9.675], [3.01, 3.944, 6.465], [10.464, 6.344, 6.614], [6.355, 4.455, 5.25], [4.367, 0.51, 7.028], [2.03, 3.784, 11.002], [0.2, 1.23, 10.024], [6.323, 6.245, 9.129], [2.219, 2.569, 6.776], [7.271, 3.165, 5.664], [0.347, 2.464, 9.015], [5.411, 7.61, 9.2], [9.401, 7.14, 5.608], [5.075, 1.674, 7.93], [1.061, 9.908, 16.471], [9.168, 10.431, 23.301], [2.479, 7.491, 17.971], [2.761, 7.609, 15.253], [5.667, 8.967, 21.907], [3.762, 9.122, 18.296], [2.168, 1.19, 21.721], [2.168, 3.716, 21.909], [7.418, 1.224, 23.676], [0.436, 8.692, 17.953], [8.85, 7.623, 17.963], [0.464, 7.352, 19.858], [7.417, 7.849, 22.197], [3.916, 6.475, 23.668], [7.092, 10.643, 19.165], [5.228, 4.382, 17.533], [2.168, 10.432, 23.302], [3.919, 9.283, 23.728], [9.166, 1.185, 21.718], [5.695, 1.53, 19.586], [3.861, 2.51, 20.09], [3.814, 4.923, 16.099], [1.986, 1.867, 17.736], [7.448, 7.497, 20.156], [4.49, 3.671, 14.591], [3.918, 1.225, 23.672], [2.168, 8.965, 21.91], [0.615, 7.936, 13.731], [5.668, 6.441, 21.716], [2.416, 6.233, 19.561], [3.917, 2.6, 22.201], [9.167, 3.71, 21.912], [5.668, 5.184, 23.297], [7.414, 4.035, 23.727], [3.916, 7.851, 22.199], [8.94, 1.206, 19.472], [7.416, 9.283, 23.724], [2.014, 6.071, 16.384], [0.364, 2.116, 19.913], [0.419, 4.032, 23.727], [7.439, 2.487, 20.159], [5.668, 10.434, 23.301], [9.169, 8.962, 21.909], [0.415, 6.473, 23.677], [9.14, 6.483, 19.565], [6.638, 5.627, 18.145], [9.171, 6.434, 21.716], [2.301, 1.212, 19.59], [2.162, 6.439, 21.718], [3.918, 4.034, 23.727], [9.045, 6.322, 14.28], [7.505, 2.438, 16.022], [0.417, 7.845, 22.202], [8.78, 1.946, 17.637], [5.698, 6.811, 19.49], [5.722, 2.033, 14.286], [0.418, 9.282, 23.728], [7.417, 6.476, 23.668], [0.68, 2.065, 15.453], [2.167, 5.183, 23.3], [7.416, 2.597, 22.202], [9.459, 4.941, 18.491], [1.708, 4.99, 18.237], [0.418, 2.597, 22.201], [5.667, 3.717, 21.906], [5.875, 2.538, 17.845], [4.236, 5.348, 19.13], [5.615, 8.27, 18.09], [5.67, 1.191, 21.72], [9.168, 5.182, 23.301], [0.415, 1.222, 23.672], [3.802, 2.184, 15.816], [4.198, 10.622, 19.484], [7.71, 10.342, 13.79], [8.567, 2.372, 11.137], [3.895, 7.743, 20.082], [7.552, 9.372, 17.514], [0.751, 4.742, 15.679], [0.204, 3.359, 17.478], [4.743, 0.58, 15.063], [0.338, 7.176, 16.606], [9.551, 9.998, 18.59], [10.259, 4.665, 12.24], [5.347, 9.955, 13.379], [8.432, 1.785, 14.385], [10.136, 3.51, 14.087], [1.982, 0.931, 15.978], [1.868, 9.807, 19.027], [8.99, 5.977, 16.376], [8.862, 8.417, 12.542], [2.719, 6.313, 13.108], [8.89, 3.845, 15.94], [4.541, 2.959, 11.136], [6.219, 4.082, 15.76]]}, "run_times": ["melt and quench of 2 cells with the learned potential PET-MAD, 64 runs (166 atoms): 2,129 to 5,341 s each on 4 vCPUs (AMD EPYC, Intel Xeon).", "r²SCAN relaxation, 128 runs (166 atoms): 112 to 781 s each on 16 vCPUs (AMD EPYC, Intel Xeon).", "HSE06 single point, 4 runs (166 atoms): 390 to 720 s each on 16 vCPUs (AMD EPYC, Intel Xeon)."]}